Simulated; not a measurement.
{"formula": "YOF", "space_group": "R-3m", "property": "a dopant's or impurity's charge states, levels and formation energy", "of": {"defect": "Bi on Y's site"}, "series": ["Guests on Y's site in YOF (R-3m)", "Bi on Y's site in different crystals"], "results": {"r²SCAN": {"method": {"name": "r²SCAN supercell at one k-point, searched from several starting structures in PBEsol, corrected for its size, and set against HSE06's band edges, with the energies of the states that are stable or nearly so from a larger supercell of 132 atoms", "program": "VASP 6.6.1 for the supercells and the alignment of the band edges, and our DFT code for the host's permittivities, gap in HSE06 and competing phases, with our own scripts for the search, the relaxations and the size correction", "known_error": "As it's run here, against 16 measured levels of s and p elements on a site (12 in Si or Ge), this method was 0.09 eV off on average, or 7% of the gap (34% at worst), where guessing mid-gap is 31% off. That passed our mark. It gave no value for 2 more. The tests of the method as it's run here weren't blind: the calculation, and our rules for which values count, were refined after results on those cases had been seen, though nothing was fitted to them. Formation energies were checked only for 8 interstitial 3d metals in Si, and were 0.43 eV (16%) from measured ones on average, and mostly too low.", "formation_energies": "They are VASP's, all raised by 0.06 eV, which is our DFT code's difference from it on single points at a charge of 0, each with its own elements. That is because VASP's PAW files here are lighter. At a charge of +2 the shifted energy still lies about 0.17 eV above our DFT code's."}, "values": {"host_band_gap_in_HSE06_eV": 6.64, "stable_charges": [2, 1, 0], "further_charges_may_be_stable": true, "transition_levels": [{"charges": "+2/+1", "above_valence_band_eV": 0.98, "below_conduction_band_eV": 5.66}, {"charges": "+1/0", "above_valence_band_eV": 1.33, "below_conduction_band_eV": 5.31}], "formation_energy_with_fermi_level_at_valence_band_top_eV": {"+2": -2.08, "+1": -1.1, "0": 0.23}, "formation_energy_with_fermi_level_in_mid_gap_eV": 0.23, "growth_for_these_energies": {"favours_the_defect": "most", "chemical_potentials_from_elements_at_0_K_eV": {"Bi": 0.0, "Y": -6.71}, "in_equilibrium_with": ["solid Bi₂O₃ from the Materials Project", "solid Y₃O₂F₅ (structure by analogy)"]}, "unpaired_electrons": {"+2": 0, "+1": 1, "0": 0}, "capture_of_a_carrier": {"charge_before": 1, "captures": "electron", "zero_phonon_line_eV": 5.31, "relaxation_energy_eV": 1.04, "mean_phonon_energy_meV": 64, "huang_rhys_factor": 16.4, "classical_barrier_to_nonradiative_capture_eV": 4.34, "emission_peak_if_radiative_eV": 4.26, "emission_width_at_300_K_eV": 0.66}}, "bader_charges": {"method": "Bader's partition of r²SCAN's density in our DFT code, on VASP's structures and spins, in units of e. They are usually much smaller than formal charges.", "by_the_cell's_charge": {"+2": {"guest": 2.59, "atom_that_it_replaces": 2.29, "nearest_neighbours": [{"element": "O", "count": 4, "mean_charge": -1.24, "in_the_perfect_crystal": -1.44}, {"element": "F", "count": 1, "mean_charge": -0.77, "in_the_perfect_crystal": -0.85}]}, "+1": {"guest": 2.24, "atom_that_it_replaces": 2.29, "nearest_neighbours": [{"element": "O", "count": 4, "mean_charge": -1.3, "in_the_perfect_crystal": -1.44}, {"element": "F", "count": 4, "mean_charge": -0.84, "in_the_perfect_crystal": -0.85}]}, "0": {"guest": 2.04, "atom_that_it_replaces": 2.29, "nearest_neighbours": [{"element": "O", "count": 4, "mean_charge": -1.4, "in_the_perfect_crystal": -1.44}, {"element": "F", "count": 4, "mean_charge": -0.84, "in_the_perfect_crystal": -0.85}]}}}, "second_code": {"method": "Our DFT code repeated the stable states in r²SCAN as single points on VASP's structures and spins, with its own PAW files and its own energies of the elements. It then searched each for a lower electronic state, with the spin free and the atoms held. The structures, the band edges, any change in a larger supercell and any hydrogen-like estimate are taken from the first calculation, so those aren't checked.", "levels_above_valence_band": {"(+2/+1)": {"VASP_eV": 0.98, "dft_eV": 1.1, "difference_as_percent_of_the_gap": 1.8}, "(+1/0)": {"VASP_eV": 1.33, "dft_eV": 1.39, "difference_as_percent_of_the_gap": 0.8}}, "formation_energy_from_the_elements_in_mid_gap": {"VASP_eV": 6.87, "dft_eV": 6.94, "difference_as_percent": 0.9}, "search_by_charge": {"+2": "It found no state more than 0.05 eV lower.", "+1": "It found no state more than 0.05 eV lower.", "0": "It found no state more than 0.05 eV lower."}}, "g0w0": {"method": "Our DFT code ran G₀W₀ from r²SCAN, without spin–orbit coupling, on the host's own cell, with a k-mesh of 8×8×4, and on the defect's closed shells, with the supercell's 66 sites and one k-point. A closed shell's quasiparticle gives the level with the atoms held, and our own code corrects that for the cell's size, taking its charge as a point. VASP's energy of the relaxation that follows is added where an electron leaves, and subtracted where one arrives. A level that takes several electrons at once is the mean of its steps. These levels weren't converged in the cell's size or checked against measurements, and a d or f level can depend strongly on the functional from which G₀W₀ starts.", "host's_gap_eV": 7.62, "levels": {"(+2/+1)": {"r²SCAN's_level_as_percent_of_HSE06's_gap": 15, "G₀W₀'s_level_above_its_valence_band_eV": 1.26, "as_percent_of_its_gap": 16, "steps": [{"from_charge": 2, "to_charge": 1, "G₀W₀'s_level_with_the_atoms_held_eV": 2.62, "r²SCAN's_relaxation_energy_eV": 1.28, "change_in_a_larger_supercell_eV": -0.08}]}, "(+1/0)": {"r²SCAN's_level_as_percent_of_HSE06's_gap": 20, "G₀W₀'s_level_above_its_valence_band_eV": 1.47, "as_percent_of_its_gap": 19, "steps": [{"from_charge": 0, "to_charge": 1, "G₀W₀'s_level_with_the_atoms_held_eV": 0.62, "r²SCAN's_relaxation_energy_eV": 0.89, "change_in_a_larger_supercell_eV": -0.04}]}}}}, "HSE06": {"method": {"name": "HSE06 supercell at one k-point, with the atoms relaxed from where r²SCAN left them after a search in PBEsol, and corrected for its size, with r²SCAN's changes of energy in a larger supercell of 132 atoms", "program": "Our DFT code, after the semilocal runs in VASP 6.6.1, with our own scripts for the search, the relaxations and the size correction", "known_error": "As it's run here, against 18 measured levels of s and p elements on a site (13 in Si or Ge), this method was 0.08 eV off on average, or 9% of the gap (36% at worst), and mostly too high, where guessing mid-gap is 32% off. That passed our mark. The tests of the method as it's run here weren't blind: the calculation, and our rules for which values count, were refined after results on those cases had been seen, though nothing was fitted to them."}, "values": {"host_band_gap_eV": 6.64, "stable_charges": [2, 1, 0], "further_charges_may_be_stable": true, "transition_levels": [{"charges": "+2/+1", "above_valence_band_eV": 1.13, "below_conduction_band_eV": 5.51}, {"charges": "+1/0", "above_valence_band_eV": 1.29, "below_conduction_band_eV": 5.35}], "capture_of_a_carrier": {"charge_before": 1, "captures": "electron", "zero_phonon_line_eV": 5.35, "relaxation_energy_eV": 1.21, "mean_phonon_energy_meV": 64, "huang_rhys_factor": 18.9, "classical_barrier_to_nonradiative_capture_eV": 3.55, "emission_peak_if_radiative_eV": 4.14, "emission_width_at_300_K_eV": 0.71}}}, "DD-RSH-CAM": {"method": {"name": "DD-RSH-CAM supercell at one k-point, with the atoms relaxed from where r²SCAN left them after a search in PBEsol, and corrected for its size, with r²SCAN's changes of energy in a larger supercell of 132 atoms", "program": "Our DFT code, after the semilocal runs in VASP 6.6.1, with our own scripts for the search, the relaxations and the size correction", "known_error": "As it's run here, against 16 measured levels of s and p elements on a site (13 in Si or Ge), this method was 0.10 eV off on average, or 10% of the gap (42% at worst), and mostly too high, where guessing mid-gap is 31% off. That passed our mark. It gave no value for 2 more. The tests of the method as it's run here weren't blind: the calculation, and our rules for which values count, were refined after results on those cases had been seen, though nothing was fitted to them."}, "values": {"host_band_gap_eV": 8.52, "stable_charges": [2, 1, 0], "further_charges_may_be_stable": true, "transition_levels": [{"charges": "+2/+1", "above_valence_band_eV": 2.41, "below_conduction_band_eV": 6.11}, {"charges": "+1/0", "above_valence_band_eV": 2.51, "below_conduction_band_eV": 6.01}], "capture_of_a_carrier": {"charge_before": 1, "captures": "electron", "zero_phonon_line_eV": 6.01, "relaxation_energy_eV": 1.31, "mean_phonon_energy_meV": 64, "huang_rhys_factor": 20.5, "classical_barrier_to_nonradiative_capture_eV": 4.2, "emission_peak_if_radiative_eV": 4.7, "emission_width_at_300_K_eV": 0.74}}}}, "agreement": "The functionals r²SCAN, HSE06 and DD-RSH-CAM agree that this defect can turn positive (a donor level), and that it is stable at a charge of +2, +1 and 0. A level counts here however deep it is, and needn't dope the crystal. Further charges may be stable in each. Of the levels that can be compared, (+2/+1) differs most: r²SCAN, HSE06 and DD-RSH-CAM put it 15%, 17% and 28% of the way up their gaps, and differ by 13% of the gap. These results aren't independent: the hybrids start from r²SCAN's structures and spins, or from each other's, and try no other charge, and r²SCAN takes HSE06's band edges.", "formation_energy_from_the_elements_in_mid_gap": {"about": "The guest comes from its element at 0 K, and any atom that it replaces returns to its own, so no compound limits their chemical potentials. The Fermi level is in the middle of HSE06's gap, and each method has its own lowest charge there. The elements have r²SCAN's structures and magnetic orders in each method, but for weak moments and moves worth under 0.05 eV, and any change that r²SCAN found in a larger supercell is added in each. Unless it's noted otherwise, the r²SCAN and rev-vdW-DF2 values are VASP's, shifted by our DFT code's difference from it on single points in r²SCAN. The HSE06 value comes from the same code and supercells as its levels, with no dispersion forces. The rev-vdW-DF2 value comes from single points in VASP on r²SCAN's structures and spins, at each charge within 0.5 eV of the lowest in r²SCAN. HSE06's and rev-vdW-DF2's formation energies haven't been checked against measurements. HSE06's value rests on elemental Y, and a hybrid is poorly suited to a metal with partly filled d bands.", "r²SCAN": {"program": "VASP, shifted towards our DFT code", "charge": 0, "energy_eV": 6.94}, "HSE06": {"program": "our DFT code", "charge": 0, "energy_eV": 6.98, "by_charge_with_fermi_level_at_valence_band_top_eV": {"+2": 4.57, "+1": 5.69, "0": 6.98}}, "rev-vdW-DF2": {"program": "VASP, shifted towards our DFT code", "charge": 0, "energy_eV": 6.53}, "agreement": {"on_the_sign": "they agree", "spread_eV": 0.45, "spread_as_percent_of_the_mean_size": 7}}, "explaining_quantities": {"about": "These are for the first supercell, and the charges that came out stable, except those whose energy is only an estimate. Each functional relaxes from the last one's structure, and stops once it's predicted to gain under 8 meV more (16 in r²SCAN, after its first step), so distances may be a few hundredths of an Å off its own minimum, or still the last one's. One k-point can split bonds that should be equal, by as much as 6% for a soft centre in a narrow gap, and so a splitting of that size doesn't show a real distortion. A guest's move off its site may be false too. Orbitals are Kohn–Sham ones at the supercell's one k-point, which misses the band edges, and count from that functional's own valence-band top with no correction for the cell's charge, so they aren't transition levels. The nearest atoms needn't all be bonded.", "host_band_edges_on_r²SCAN's_structure_with_the_mean_potentials_aligned": {"r²SCAN": {"valence_band_top_eV": 0.0, "conduction_band_bottom_eV": 5.5}, "HSE06": {"valence_band_top_eV": -0.74, "conduction_band_bottom_eV": 5.89}}, "host_static_permittivity_in_r²SCAN_principal_values": [11.8, 12.6, 12.6], "r²SCAN": {"moments_and_shares": "within VASP's atomic spheres", "nearest_atoms_of_the_replaced_atom_Å": {"O": [2.26, 2.26, 2.26, 2.27], "F": [2.42, 2.43, 2.43, 2.43]}, "by_charge": {"+2": {"nearest_atoms_Å": {"O": [2.06, 2.06, 2.06, 2.16], "F": [2.26, 2.59, 2.6, 2.62]}, "guest_off_its_site_Å": 0.11, "largest_move_of_a_host_atom_Å": 0.27, "the_cell's_moment_μB": 0, "highest_filled_orbital": {"eV": -0.07, "percent_on_the_guest": 0}, "lowest_empty_orbital": {"eV": 1.2, "percent_on_the_guest": 29}}, "+1": {"nearest_atoms_Å": {"O": [2.17, 2.17, 2.17, 2.19], "F": [2.55, 2.59, 2.6, 2.6]}, "guest_off_its_site_Å": 0.12, "largest_move_of_a_host_atom_Å": 0.12, "the_cell's_moment_μB": 1, "moment_on_the_guest_μB": 0.15, "highest_filled_orbital": {"eV": 0.33, "percent_on_the_guest": 24}, "lowest_empty_orbital": {"eV": 1.08, "percent_on_the_guest": 25}}, "0": {"no_atom_moved_in_this_functional": true, "nearest_atoms_Å": {"O": [2.25, 2.3, 2.3, 2.3], "F": [2.58, 2.58, 2.58, 2.62]}, "guest_off_its_site_Å": 0.06, "largest_move_of_a_host_atom_Å": 0.14, "the_cell's_moment_μB": 0, "highest_filled_orbital": {"eV": 0.48, "percent_on_the_guest": 19}, "lowest_empty_orbital": {"eV": 5.61, "percent_on_the_guest": 4}}}}, "HSE06": {"moments_and_shares": "Hirshfeld's and Voronoi's, in our DFT code", "nearest_atoms_of_the_replaced_atom_Å": {"O": [2.26, 2.26, 2.26, 2.26], "F": [2.43, 2.43, 2.43, 2.43]}, "by_charge": {"+2": {"nearest_atoms_Å": {"O": [2.01, 2.02, 2.02, 2.14], "F": [2.22, 2.66, 2.67, 2.69]}, "guest_off_its_site_Å": 0.14, "largest_move_of_a_host_atom_Å": 0.35, "the_cell's_moment_μB": 0, "highest_filled_orbital": {"eV": -0.07, "percent_on_the_guest": 0}, "lowest_empty_orbital": {"eV": 2.73, "percent_on_the_guest": 27}}, "+1": {"nearest_atoms_Å": {"O": [2.15, 2.15, 2.15, 2.17], "F": [2.57, 2.61, 2.61, 2.61]}, "guest_off_its_site_Å": 0.12, "largest_move_of_a_host_atom_Å": 0.13, "the_cell's_moment_μB": 1, "moment_on_the_guest_μB": 0.21, "highest_filled_orbital": {"eV": 0.66, "percent_on_the_guest": 23}, "lowest_empty_orbital": {"eV": 2.27, "percent_on_the_guest": 23}}, "0": {"nearest_atoms_Å": {"O": [2.19, 2.28, 2.28, 2.28], "F": [2.6, 2.6, 2.6, 2.66]}, "guest_off_its_site_Å": 0.09, "largest_move_of_a_host_atom_Å": 0.14, "the_cell's_moment_μB": 0, "highest_filled_orbital": {"eV": 0.76, "percent_on_the_guest": 19}, "lowest_empty_orbital": {"eV": 6.75, "percent_on_the_guest": 3}}}}, "DD-RSH-CAM": {"moments_and_shares": "Hirshfeld's and Voronoi's, in our DFT code", "nearest_atoms_of_the_replaced_atom_Å": {"O": [2.26, 2.26, 2.26, 2.26], "F": [2.43, 2.43, 2.43, 2.43]}, "by_charge": {"+2": {"nearest_atoms_Å": {"O": [1.98, 1.98, 1.98, 2.12], "F": [2.14, 2.74, 2.75, 2.78]}, "guest_off_its_site_Å": 0.15, "largest_move_of_a_host_atom_Å": 0.44, "the_cell's_moment_μB": 0, "highest_filled_orbital": {"eV": -0.08, "percent_on_the_guest": 0}, "lowest_empty_orbital": {"eV": 5.11, "percent_on_the_guest": 29}}, "+1": {"nearest_atoms_Å": {"O": [2.12, 2.12, 2.12, 2.12], "F": [2.7, 2.7, 2.7, 2.7]}, "guest_off_its_site_Å": 0.19, "largest_move_of_a_host_atom_Å": 0.2, "the_cell's_moment_μB": 1, "moment_on_the_guest_μB": 0.2, "highest_filled_orbital": {"eV": 0.84, "percent_on_the_guest": 28}, "lowest_empty_orbital": {"eV": 4.36, "percent_on_the_guest": 25}}, "0": {"nearest_atoms_Å": {"O": [2.14, 2.26, 2.26, 2.26], "F": [2.63, 2.63, 2.64, 2.73]}, "guest_off_its_site_Å": 0.11, "largest_move_of_a_host_atom_Å": 0.19, "the_cell's_moment_μB": 0, "highest_filled_orbital": {"eV": 1.12, "percent_on_the_guest": 23}, "lowest_empty_orbital": {"eV": 8.65, "percent_on_the_guest": 3}}}}}, "structure": {"host": {"relaxed_in": "r²SCAN", "relaxed_by": "our DFT code", "cell": {"a": 3.796, "c": 18.899}, "sites": [["Y", "6c", 0, 0, 0.2415], ["O", "6c", 0, 0, 0.1213], ["F", "6c", 0, 0, 0.3695]], "starting_structure": "a measured one from the Crystallography Open Database"}, "defect_in_r²SCAN": {"supercell_vectors_Å": [[7.592, -6.575, 0.0], [-7.592, -2.192, 6.3], [-1.898, -7.671, -6.3]], "the_16_nearest_atoms_from_the_guest_by_charge_Å": {"+2": [["O", -1.76, 1.02, -0.34], ["O", 1.77, 1.0, -0.35], ["O", 0.02, -2.03, -0.35], ["O", -0.01, 0.01, -2.16], ["F", 0.01, 0.02, 2.26], ["F", -1.98, -1.17, 1.19], ["F", 0.02, 2.32, 1.17], ["F", 2.01, -1.16, 1.21], ["Y", 0.01, -2.21, -2.8], ["Y", 1.91, 1.11, -2.81], ["Y", -1.93, 1.12, -2.82], ["Y", -1.86, 3.35, 0.15], ["Y", -3.83, -0.05, 0.14], ["Y", 1.89, 3.34, 0.13], ["Y", 3.85, -0.03, 0.16], ["Y", -1.96, -3.32, 0.16]], "+1": [["O", -1.85, 1.07, -0.42], ["O", 0.0, -2.13, -0.42], ["O", 1.85, 1.06, -0.42], ["O", -0.01, 0.01, -2.19], ["F", -0.01, 0.02, 2.55], ["F", 0.0, 2.3, 1.2], ["F", -1.99, -1.16, 1.2], ["F", 1.99, -1.15, 1.21], ["Y", 0.0, -2.22, -2.78], ["Y", 1.92, 1.11, -2.78], ["Y", -1.93, 1.12, -2.79], ["Y", -3.82, -0.02, 0.13], ["Y", -1.88, 3.33, 0.13], ["Y", 1.89, 3.33, 0.12], ["Y", 3.83, -0.01, 0.14], ["Y", 1.95, -3.3, 0.14]], "0": [["O", 0.0, 0.0, -2.25], ["O", -1.93, 1.12, -0.52], ["O", 0.0, -2.24, -0.52], ["O", 1.94, 1.12, -0.52], ["F", 2.0, -1.15, 1.15], ["F", -2.0, -1.15, 1.15], ["F", 0.0, 2.31, 1.16], ["F", -0.01, 0.01, 2.62], ["Y", 0.0, -2.23, -2.8], ["Y", -1.93, 1.11, -2.81], ["Y", 1.93, 1.12, -2.8], ["Y", -3.81, -0.01, 0.06], ["Y", 1.89, 3.31, 0.06], ["Y", 3.81, 0.0, 0.06], ["Y", 1.92, -3.29, 0.06], ["Y", -1.9, 3.31, 0.06]]}}}, "notes": {"on all the methods": ["Charges from +2 to 0 were calculated, in a supercell of 66 atoms whose images lie 10.0 Å apart. There, at one mean-value k-point, away from Γ, VASP relaxed 28 defect structures with PBEsol, and then, with r²SCAN, the best at each charge that the defect held. A relaxation stops, often at its first step in the second functional, once it is predicted to gain under 4 meV more in the first or 8 meV in the second (16 after its first step), and that gain is counted. One that runs out of steps may have up to 50 meV left. The size correction (after Kumagai and Oba) uses a static permittivity of 11.8 to 12.6 by axis. Of the structures in PBEsol, 12 began from random distortions, at charges of +2, +1 and 0. Where PBEsol left other forms near the best there, the lowest few were relaxed in r²SCAN too. Last, two in PBEsol began from the best structure of a nearby charge. That stage found no clearly lower state that is counted.", "Spin–orbit coupling is left out, and could move a level in the 6p shell of Bi by half an eV or more, though hardly one in its 6s shell. No run was made at a negative charge, since the search stops where PBEsol shows no level of the defect's own for more electrons, so such a state isn't ruled out.", "Only the nearest neighbours are listed, so longer bonds may be left out.", "Every value leaves out spin–orbit coupling, which in r²SCAN hardly changes the host's gap.", "The host was relaxed with its symmetry kept. On a coarser k-mesh that both codes took, VASP's gap with the supercell's PAW files differs from our DFT code's in HSE06 by −0.002 eV (+0.0%), and in DD-RSH-CAM by +0.013 eV (+0.2%).", "DD-RSH-CAM's share of exact exchange comes from the electronic permittivity in r²SCAN, and wasn't made self-consistent. Fitted to the screening in the random-phase approximation on r²SCAN's bands, its inverse range is 1.47 Å⁻¹.", "The search can still miss a lower structure. In 91 settled defects of a random sample, twelve further random starting structures at each charge that they held lowered the least energy at some Fermi level by over 0.1 eV in 11, in r²SCAN's first supercell. The median of those falls was 0.4 eV (17% of the gap), and the largest 1.9 eV. Counting unstable charges too, 27 of 424 states fell by over 0.1 eV. This record's values include no such further random structures.", "To scale any error here, 0.1 eV is 1.5% of this crystal's gap in HSE06. The tests and other runs of ours that the methods' notes cite mostly used earlier builds of the programs."], "on r²SCAN": ["Aligned by the mean electrostatic potential, HSE06's valence-band top lies 0.74 eV below r²SCAN's, and its conduction-band bottom 0.39 eV above r²SCAN's, whose gap is 5.50 eV with the supercell's settings. Unless it is said below, a deep level stays put while those edges move, so its depth changes by that edge's shift.", "With r²SCAN, VASP also relaxed the states that are stable or nearly so in a larger supercell, of 132 atoms whose images lie 12.8 Å apart, and corrected them likewise. That changed their energies by +0.12 eV at +2, +0.04 eV at +1 and 0.00 eV at 0. The results include those changes, while the structures and the relaxation that follows a capture are the first cell's. Any other charge takes the change of the nearest one that was repeated. Counting from the valence-band top, the first cell alone gave (+2/+1) at 1.06 eV; (+1/0) at 1.38 eV.", "At a charge of +2, it has 4 O at 2.06 to 2.16 Å and 4 F at 2.26 to 2.62 Å, where Y had 4 O at 2.26 Å and 4 F at 2.43 Å. At a charge of +1, with one unpaired electron and 81% of the atoms' spin on three O and one Bi, it has 4 O at 2.18 Å and 4 F at 2.55 to 2.60 Å, where Y had 4 O at 2.26 Å and 4 F at 2.43 Å. At a charge of 0, it has 4 O at 2.25 to 2.30 Å and 4 F at 2.58 to 2.62 Å, where Y had 4 O at 2.26 Å and 4 F at 2.43 Å.", "At a charge of +1 the defect can capture an electron from the conduction-band bottom, which frees 5.31 eV. The atoms then move, by 1.8 amu^½ Å in mass-weighted distance, and give 1.04 eV to phonons, so the emission peaks at 4.26 eV. Of that relaxation, 0.44 eV is the correction for the cell's size, mostly for the ions' polarisation beyond it. The motion and its forces are only those within the cell. By the forces that set off that motion, the phonons' mean energy is 64 meV, and so the Huang–Rhys factor is 16. That makes the band 0.61 eV wide at half its height in the cold, and 0.66 eV at 300 K. The two states' parabolas cross 4.3 eV up, which is the classical barrier to capture without light. Any error in HSE06's gap passes into these energies. Stiff modes rule the phonons' mean energy, so the Huang–Rhys factor is a lower bound. The electron is taken from its band's edge, though by this method it first traps itself in this crystal, by perhaps 0.66 eV, which would lower the zero-phonon line by as much. In our tests of an earlier version of this method in GaN, emission peaks were 0.15 to 0.9 eV too low, or 4 to 26% of its gap.", "F₂ and O₂ are taken as no richer than at 1000 K and 1 bar, and all else is at 0 K. With the Fermi level less than 1.10 eV above the valence-band top its energy is below zero, so it would form until it had pushed the Fermi level back.", "By this method, the last hole at a charge of +2 is bound hardly more deeply, if at all, than one that traps itself in the perfect crystal, which gains 0.97 eV with its self-interaction avoided. So it may belong or pass to the host, and that charge may not be stable. HSE06 often makes so wide a gap too narrow, by a few tenths of an eV or, in the widest, by over 2 eV, so levels may lie further from one edge or both than is given, and one just inside the true gap may be missed. The edges' error also passes into the formation energies of charged states, and of those with a shallow or localised carrier.", "The chemical potentials rest on energies at 0 K in r²SCAN, by our DFT code, of the elements, the host and any competing phases, each relaxed within its symmetry and searched for lower magnetic states in small cells. Those phases were picked from lists of known and predicted crystals by earlier calculations and learned potentials' estimates, so one may have been missed. Unmeasured cells that seem to be only the host with a little of the guest weren't counted.", "The formation energy depends only on the difference between the two chemical potentials, and other pairs may give the same.", "The potentials depend on a compound of which our lists have no measured structure. If it isn't really so stable, the defect would usually cost less."], "on HSE06": ["Our DFT code then relaxed the perfect cell and three of the defect's structures in HSE06, on the same lattice. The perfect cell's atoms moved by up to 0.01 Å, which gained 0.02 eV, and the defect's structures were given the same moves beforehand. The valence-band top and the gap of 6.64 eV are HSE06's by our DFT code for the crystal's own cell, whose atoms were relaxed likewise, but on a k-mesh and with its symmetry kept. That hardly changed the gap.", "At each structure's end our DFT code searched for a lower electronic state, with the net spin free. The atoms were held in that search, so it can miss a state that is lower only once they have moved. For the states that count it found none more than 0.03 eV lower.", "With r²SCAN, VASP also relaxed the states that are stable or nearly so in a larger supercell, of 132 atoms whose images lie 12.8 Å apart, and corrected them likewise. That changed their energies by +0.12 eV at +2, +0.04 eV at +1 and 0.00 eV at 0. HSE06 wasn't run in that cell, and its energies at those charges are given the same changes. Any other charge takes the change of the nearest one that was repeated.", "As the Fermi level rises through the gap, the defect's charge goes from +2 to +1, then 0. (+2/+1) lies 1.13 eV above the valence-band top and 5.51 eV below the conduction-band bottom. (+1/0) lies 1.29 eV above the valence-band top and 5.35 eV below the conduction-band bottom. No negative state was found to be stable in the gap.", "Counting from the valence-band top, the study from r²SCAN's energies, in the same gap, has (+2/+1) at 0.98 eV; (+1/0) at 1.33 eV.", "At a charge of +2, it has 4 O at 2.01 to 2.14 Å and 1 F at 2.22 Å, where Y had 4 O at 2.26 Å and 4 F at 2.43 Å (of which 3 F are now 2.66 to 2.69 Å away). At a charge of +1, with one unpaired electron and 83% of the atoms' spin on three O and one Bi, it has 4 O at 2.15 Å and 4 F at 2.57 to 2.61 Å, where Y had 4 O at 2.26 Å and 4 F at 2.43 Å. At a charge of 0, it has 4 O at 2.19 to 2.28 Å and 4 F at 2.60 to 2.66 Å, where Y had 4 O at 2.26 Å and 4 F at 2.43 Å.", "The defect's own relaxation in HSE06 gained 0.09 eV at +2, 0.03 eV at +1 and 0.02 eV at 0.", "At a charge of +1 the defect can capture an electron from the conduction-band bottom, which frees 5.35 eV. The atoms then move, by 1.9 amu^½ Å in mass-weighted distance, and give 1.21 eV to phonons, so the emission peaks at 4.14 eV. Of that relaxation, 0.45 eV is the correction for the cell's size, mostly for the ions' polarisation beyond it. The motion and its forces are only those within the cell. By the forces that set off that motion, the phonons' mean energy is 64 meV, and so the Huang–Rhys factor is 19. That makes the band 0.65 eV wide at half its height in the cold, and 0.71 eV at 300 K. The two states' parabolas cross 3.5 eV up, which is the classical barrier to capture without light. Any error in HSE06's gap passes into these energies. Stiff modes rule the phonons' mean energy, so the Huang–Rhys factor is a lower bound. This hybrid's light, as it's calculated here, wasn't checked against measurement.", "The charge +1 is stable by only 0.08 eV, which is within this method's error, so it may not be stable at all. In the study in r²SCAN, the last hole at a charge of +2 is bound hardly more deeply, if at all, than one that traps itself in the perfect crystal, which gains 0.97 eV with its self-interaction avoided. So it may belong or pass to the host, and that charge may not be stable. HSE06 often makes so wide a gap too narrow, by a few tenths of an eV or, in the widest, by over 2 eV, so levels may lie further from one edge or both than is given, and one just inside the true gap may be missed."], "on DD-RSH-CAM": ["Our DFT code then relaxed the perfect cell and three of the defect's structures in DD-RSH-CAM, on the same lattice. The perfect cell's atoms moved by up to 0.01 Å, which gained 0.02 eV, and the defect's structures were given the same moves beforehand. The valence-band top and the gap of 8.52 eV are DD-RSH-CAM's by our DFT code for the crystal's own cell, whose atoms were relaxed likewise, but on a k-mesh and with its symmetry kept. That hardly changed the gap. DD-RSH-CAM's share of exact exchange falls from 100% at short range to 31% at long range, which is the inverse of the crystal's electronic permittivity, and is half way between at 0.3 Å.", "At each structure's end our DFT code searched for a lower electronic state, with the net spin free. The atoms were held in that search, so it can miss a state that is lower only once they have moved. For the states that count it found none more than 0.03 eV lower.", "With r²SCAN, VASP also relaxed the states that are stable or nearly so in a larger supercell, of 132 atoms whose images lie 12.8 Å apart, and corrected them likewise. That changed their energies by +0.12 eV at +2, +0.04 eV at +1 and 0.00 eV at 0. DD-RSH-CAM wasn't run in that cell, and its energies at those charges are given the same changes. Any other charge takes the change of the nearest one that was repeated.", "As the Fermi level rises through the gap, the defect's charge goes from +2 to +1, then 0. (+2/+1) lies 2.41 eV above the valence-band top and 6.11 eV below the conduction-band bottom. (+1/0) lies 2.51 eV above the valence-band top and 6.01 eV below the conduction-band bottom. No negative state was found to be stable in the gap.", "Counting from the valence-band top, the study from r²SCAN's energies, in HSE06's gap of 6.6 eV, has (+2/+1) at 0.98 eV; (+1/0) at 1.33 eV. That puts (+2/+1) 5.66 eV and (+1/0) 5.31 eV below HSE06's conduction-band bottom.", "At a charge of +2, it has 4 O at 1.98 to 2.12 Å and 1 F at 2.14 Å, where Y had 4 O at 2.26 Å and 4 F at 2.43 Å (of which 3 F are now 2.74 to 2.78 Å away). At a charge of +1, with one unpaired electron and 90% of the atoms' spin on three O and one Bi, it has 4 O at 2.12 Å, where Y had 4 O at 2.26 Å and 4 F at 2.43 Å (of which 4 F are now 2.70 Å away). At a charge of 0, it has 4 O at 2.14 to 2.26 Å and 2 F at 2.63 Å, where Y had 4 O at 2.26 Å and 4 F at 2.43 Å (of which 2 F are now 2.64 to 2.73 Å away).", "The defect's own relaxation in DD-RSH-CAM gained 0.27 eV at +2, 0.10 eV at +1 and 0.05 eV at 0.", "At a charge of +1 the defect can capture an electron from the conduction-band bottom, which frees 6.01 eV. The atoms then move, by 2.2 amu^½ Å in mass-weighted distance, and give 1.31 eV to phonons, so the emission peaks at 4.70 eV. Of that relaxation, 0.47 eV is the correction for the cell's size, mostly for the ions' polarisation beyond it. The motion and its forces are only those within the cell. By the forces that set off that motion, the phonons' mean energy is 64 meV, and so the Huang–Rhys factor is 21. That makes the band 0.68 eV wide at half its height in the cold, and 0.74 eV at 300 K. The two states' parabolas cross 4.2 eV up, which is the classical barrier to capture without light. Any error in DD-RSH-CAM's gap passes into these energies. Stiff modes rule the phonons' mean energy, so the Huang–Rhys factor is a lower bound. This hybrid's light, as it's calculated here, wasn't checked against measurement.", "The charge +1 is stable by only 0.05 eV, which is within this method's error, so it may not be stable at all. In the study in r²SCAN, the last hole at a charge of +2 is bound hardly more deeply, if at all, than one that traps itself in the perfect crystal, which gains 0.97 eV with its self-interaction avoided. So it may belong or pass to the host, and that charge may not be stable. In our tests on oxides of Zn, Cd or main-group metals, DD-RSH-CAM's gap was usually wider than the measured one, in nine of them by 0.7 eV on average. So this gap may be too wide, and levels may lie nearer one edge or both than is given."]}, "run_times": ["HSE06 single point, with a search for lower states, in our DFT code, 2 runs (66 atoms): 126 to 251 s each on 8 vCPUs (AMD EPYC).", "HSE06 relaxation, with a search for lower states, in our DFT code, 4 runs (66 atoms): 174 to 3,009 s each on 8 vCPUs (AMD EPYC, Intel Xeon).", "HSE06 band edges of the host in our DFT code (6 atoms): 12 s on 16 vCPUs (AMD EPYC).", "HSE06 relaxation of the host's own cell in our DFT code (6 atoms): 43 s on 8 vCPUs (AMD EPYC).", "HSE06 band edges of the host in our DFT code (6 atoms): 22 s on 8 vCPUs (AMD EPYC).", "DD-RSH-CAM single point, with a search for lower states, in our DFT code, 2 runs (66 atoms): 415 to 502 s each on 8 vCPUs (AMD EPYC, Intel Xeon).", "DD-RSH-CAM relaxation, with a search for lower states, in our DFT code, 4 runs (66 atoms): 368 to 1,639 s each on 8 vCPUs (AMD EPYC, Intel Xeon).", "DD-RSH-CAM band edges of the host in our DFT code (6 atoms): 27 s on 16 vCPUs (AMD EPYC).", "DD-RSH-CAM relaxation of the host's own cell in our DFT code (6 atoms): 59 s on 8 vCPUs (AMD EPYC).", "DD-RSH-CAM band edges of the host in our DFT code (6 atoms): 104 s on 8 vCPUs (Intel Xeon).", "HSE06 single point of a reference in our DFT code, 2 runs (2 atoms): 30 to 32 s each on 8 vCPUs (AMD EPYC).", "r²SCAN single point, with a search for lower states, in our DFT code, 4 runs (66 atoms): 31 to 176 s each on 8 vCPUs (AMD EPYC, Intel Xeon).", "r²SCAN single point of a reference in our DFT code, 2 runs (2 atoms): 7 to 11 s each on 8 vCPUs (AMD EPYC, Intel Xeon).", "G₀W₀ of the host in our DFT code (6 atoms): 42 s on 16 vCPUs (AMD EPYC).", "G₀W₀ of a doped supercell in our DFT code, 2 runs (66 atoms): 54 to 77 s each on 16 vCPUs (AMD EPYC, Intel Xeon)."]}